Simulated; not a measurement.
{"formula": "K6OBr2Cl2", "space_group": "C2/m", "property": "band gap", "method": {"name": "HSE06, without phonons or spin–orbit coupling, but for the values that name the coupling", "program": "dft", "known_error": "In our tests on 150 semiconductors to which it gave 1 to 4 eV, HSE06 missed the measured gap by 0.3 eV on average, and was up to about 1 eV too narrow in ionic ones."}, "notes": ["Coordinates of k are in the reciprocal axes of the conventional cell."], "values": {"band_gap_eV": 2.81, "gap_type": "direct", "valence_top_at": "Γ", "conduction_bottom_at": "Γ", "least_direct_gap_eV": 2.81, "band_gap_with_spin_orbit_eV": 2.81}, "structure": {"cell": {"a": 7.776, "b": 12.718, "c": 7.76, "beta": 109.79}, "sites": [["K", "4i", 0.1991, 0, 0.7944], ["K", "8j", 0.2095, 0.1513, 0.2031], ["O", "2a", 0, 0, 0], ["Br", "4h", 0, 0.1829, 0.5], ["Cl", "4g", 0, 0.3428, 0]], "relaxed_in": "r²SCAN+rVV10", "starting_structure": "a calculated one from the Alexandria database"}, "ground_state": {"method": "r²SCAN+rVV10", "program": "dft", "energy_above_hull_meV_per_atom": 42, "band_gap_eV": 1.81, "magnetic_order": "none"}, "notes_on_the_results": {"notes": ["The valence bands are as high at the zone-boundary point k = (0, 1, 0), to within 0.01 eV.", "Spin–orbit coupling doesn't change the gap in r²SCAN on this structure, and so is taken not to change HSE06's."]}, "run_times": {"this_property": ["HSE06 single point with band energies (11 atoms, 3×3×3 k-mesh, bands at 5 k-points): 9 s on 16 vCPUs (AMD EPYC).", "r²SCAN single point, 2 runs (11 atoms): 9 s (3×3×3 k-mesh) and 19 s (5×5×5 k-mesh) on 4 vCPUs (Intel Xeon).", "r²SCAN single point with band energies (11 atoms, 3×3×3 k-mesh, bands at 73 k-points): 9 s on 16 vCPUs (Intel Xeon).", "r²SCAN single point with band energies (11 atoms, 3×3×3 k-mesh, bands at 11 k-points): 10 s on 4 vCPUs (Intel Xeon).", "r²SCAN+SOC single point with band energies (11 atoms, 3×3×3 k-mesh, with a search for the band edges over many further k-points): 9 s on 16 vCPUs (Intel Xeon).", "Together these used 9.7 vCPU-minutes.", "Of these, the runs added for a study of the band edges with spin–orbit coupling (methods run: r²SCAN, r²SCAN+SOC) used 7.3 vCPU-minutes.", "A calculation may also rest on runs that weren't added for it."]}}